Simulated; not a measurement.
{"molecule": "GaMe(NH3)", "what": "The cross section and rate for the ionisation of ammine(methyl)gallium by electrons, with its polarisability, in the gas", "formula": "CH6GaN", "ligands": {"Me": "methyl", "NH3": "ammine"}, "about": "Each species is calculated as one molecule in vacuum, in its lowest form found. Molecules are chosen to fill series, and some have never been made.", "series": ["The ions of MMe(NH3), in the gas", "The ions of Ga(NH3)X, in the gas", "The ions of GaMeL (L neutral), in the gas", "The ions of GaMeₙ(NH3), in the gas"], "method": {"structure": "The lowest form found of the neutral, a singlet, from starts that the learned potential OrbMol-v2 proposed. It was relaxed in ωB97X-D3(BJ), in PySCF.", "cross_section": "The binary-encounter-Bethe (BEB) model of Kim and Rudd (Phys. Rev. A 50, 3954), a formula with no fitted constant, on the binding and kinetic energies of Hartree–Fock orbitals from PySCF 2.15.1. Those are in def2-TZVP. The level with the largest share (99%) of the orbital that ωB97X-D3(BJ)'s ion lacks is moved to ωB97M-V's vertical ionisation energy, as is any that lies above that, and the others keep Hartree–Fock's energies, which are often too deep. The rates depend strongly on those levels, so they're rougher than the peak. It's the total over all the ions that a collision gives, but leaves out excitation followed by autoionisation. Orbitals of like energies are listed together. Atoms beyond Ne have that basis uncontracted, and SBKJC core potentials, after Huo and Kim (Chem. Phys. Lett. 319, 576). Ionisation from those cores is left out.", "on_G₀W₀'s_levels": "The same sum, on ωB97X-D3(BJ)'s orbitals in that basis, with their binding energies from PySCF's G₀W₀ (density-fitted, by analytic continuation), and with no level moved. Each estimates a band of the photoelectron spectrum, without spin–orbit coupling, though beyond about 20 eV a real band often breaks up into satellites. Levels that DFT puts deeper than 40 eV only keep DFT's energies, and are marked so. A level's make-up is Löwdin's, in the free atoms' orbitals.", "dipole_and_polarisability": "ωB97M-V without its VV10 term, in PySCF, with all electrons in x2c-TZVPPall and diffuse functions. The polarisability is the electronic part alone, from the dipole in small static fields."}, "checks_against_measurements": ["On 13 measured peak cross sections of main-group molecules (etchants, CO2 and halides of Si, Ga, Ge and Sn), BEB on Hartree–Fock's levels is off by a mean of 1.54 Å² (20.6%), and it misses the limits that were set beforehand (20% in values, 50% in their differences, and 85% of those with the right sign). Its mean signed error is -9.8%, and its largest is 3.71 Å². Its differences between related molecules are 38% off, and 10 of the 11 that are clearly not zero have the right sign. On those 13, BEB on G₀W₀'s levels is off by 22.7%, and misses the limits too. On 7 more (alcohols, oxides of nitrogen and C2H2), which are too few to judge, the two are off by 12.5% and 20.6%, or 16.1% and 19.5% with a rough value for SiMe4.", "The rates, and the cross sections away from the peak, aren't checked.", "On 240 measured photoelectron bands up to 20 eV, of 50 small closed-shell molecules with no metal (matched in order), G₀W₀ is off by a mean of 0.24 eV (1.6%) and at most 1.0 eV, which passes the limit of 3% that was set beforehand. On 58 measured first bands of closed shells, many with heavy atoms, G₀W₀ is off by a mean of 0.15 eV (1.3%) and at most 0.5 eV, which passes the limit of 3% that was set beforehand. Radicals' aren't checked.", "On 16 measured polarisabilities (of hydrides, halides, three metallocenes and OsO4), ωB97M-V is off by a mean of 0.31 Å³ (3.6%), which passes the limit of 6% that was set beforehand, as do its trends. It had no case like this one, so this counts as unchecked."], "vertical_ionisation_energy_eV": {"ωB97M-V": 7.0, "PBE0-D3(BJ)": 6.88, "r²SCAN-D4": 6.87, "B2GP-PLYP-D3(BJ)": 6.94, "CCSD(T)": 7.08}, "Hartree–Fock_orbitals_[binding_eV,kinetic_eV,electrons]": [[6.8, 22.9, 2, "moved to the ionisation energy"], [11.5, 34.3, 2], [13.9, 25.9, 4], [14.5, 31.4, 2], [18.4, 35.9, 4], [24.1, 35.9, 2], [30.3, 351.3, 10], [32.4, 50.9, 2], [121.5, 166.7, 6], [177.6, 88.7, 2], [303.9, 435.9, 2], [424.2, 601.9, 2]], "BEB_cross_section_Å²": {"8 eV": 0.382, "10 eV": 1.13, "12 eV": 1.8, "15 eV": 2.94, "20 eV": 5.0, "30 eV": 7.74, "50 eV": 9.82, "70 eV": 10.1, "100 eV": 9.69, "200 eV": 7.65, "500 eV": 4.61, "1000 eV": 2.87}, "its_peak": {"eV": 68, "Å²": 10.1}, "BEB_rate_coefficient_for_Maxwellian_electrons_m³_per_s": {"kT = 2 eV": {"value": 1.2e-15, "with_the_methods'_highest_and_lowest_ionisation_energies": [1.1e-15, 1.3e-15]}, "kT = 3 eV": {"value": 5.4e-15, "with_the_methods'_highest_and_lowest_ionisation_energies": [5.2e-15, 5.8e-15]}, "kT = 5 eV": {"value": 2.3e-14, "with_the_methods'_highest_and_lowest_ionisation_energies": [2.2e-14, 2.4e-14]}, "kT = 10 eV": {"value": 8.8e-14, "with_the_methods'_highest_and_lowest_ionisation_energies": [8.6e-14, 9e-14]}}, "on_G₀W₀'s_levels": {"G₀W₀_levels_[binding_eV,kinetic_eV,electrons,make-up]": [[7.0, 26.7, 2, "34% Ga 4s, 32% Ga 4p"], [10.7, 39.3, 2, "40% N 2p, 28% C 2p"], [13.0, 26.2, 4, "55% C 2p, 36% H 1s"], [13.3, 29.5, 2, "42% N 2p, 26% Ga 4s"], [17.5, 36.8, 4, "65% N 2p, 32% H 1s"], [21.1, 46.9, 2, "48% C 2s, 39% H 1s"], [24.7, 351.4, 10, "99% Ga 3d"], [28.6, 50.0, 2, "60% N 2s, 35% H 1s"], [103.6, 165.7, 6, "100% Ga 3p", "DFT's"], [154.5, 87.9, 2, "100% Ga 3s", "DFT's"], [277.9, 435.5, 2, "99% C 1s", "DFT's"], [392.8, 601.4, 2, "100% N 1s", "DFT's"]], "BEB_cross_section_Å²": {"8 eV": 0.364, "10 eV": 1.06, "12 eV": 1.76, "15 eV": 3.12, "20 eV": 5.36, "30 eV": 8.38, "50 eV": 10.6, "70 eV": 11.0, "100 eV": 10.5, "200 eV": 8.35, "500 eV": 5.06, "1000 eV": 3.16}, "its_peak": {"eV": 68, "Å²": 11.0}, "BEB_rate_coefficient_for_Maxwellian_electrons_m³_per_s": {"kT = 2 eV": 1.1e-15, "kT = 3 eV": 5.5e-15, "kT = 5 eV": 2.4e-14, "kT = 10 eV": 9.4e-14}, "agreement": "Its first level, at 6.97 eV, is within 1% of ωB97M-V's vertical ionisation energy. Its peak is 8% above that on Hartree–Fock's levels, and its rate at kT = 3 eV is 1% above theirs."}, "in_ωB97M-V": {"dipole_moment_D": 3.64, "mean_polarisability_Å³": 11.0}, "atoms_in_ωB97X-D3(BJ)_Å": "Ga 0.000 0.000 0.000; C 1.673 1.115 0.431; H 1.518 2.178 0.205; H 1.942 1.044 1.494; H 2.541 0.781 -0.148; N -1.089 1.487 1.704; H -0.945 2.455 1.441; H -0.636 1.343 2.600; H -2.083 1.328 1.819", "run_times": ["ωB97X-D3(BJ) relaxations of a neutral species, with its vibrations, and its single points in four functionals and with spin–orbit coupling, and its ions at that structure, its Hartree–Fock orbitals and its dipole in small fields, in PySCF (9 atoms): 393 s on 4 vCPUs (Intel Xeon).", "ωB97X-D3(BJ) single points of a neutral and its cation, with the neutral's Hartree–Fock orbitals and G0W0 levels, in PySCF (9 atoms): 37 s on 4 vCPUs (AMD EPYC)."]}